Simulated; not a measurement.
{"formula": "La6CoRu2Au", "space_group": "R3", "property": "electric field gradients and quadrupole couplings", "method": {"name": "r²SCAN", "program": "dft", "known_error": "These runs use's own PAW data, which differ from the ground state's."}, "notes": ["The gradients are for atoms at rest. Vzz is the tensor's principal value of largest size. A coupling is the size of eQVzz/h, for the isotope's tabulated quadrupole moment Q (Stone, IAEA, INDC(NDS)-0833, 2021). A site's number counts its element's sites in the structure's order.", "Spin–orbit coupling is left out, which can move the gradients at and beside Au. In our tests it moved some heavy elements' by next to nothing, and Bi's in Bi₂Se₃ by over half.", "The remaining notes are on the crystal's structure and ground state.", "r²SCAN puts the magnetic metals Cr, Fe and Co too low in energy beside many of their compounds, so one that has been made can seem unstable, most of all where that element is among its competing phases."], "caution": "Some of these results are doubtful; see the notes after them.", "structure": {"cell": {"a": 7.192, "c": 19.664}, "sites": [["La", "9b", -0.0005, 0.6415, 0], ["La", "9b", 0.0019, 0.3531, 0.1736], ["Co", "3a", 0, 0, 0.595], ["Ru", "3a", 0, 0, 0.2435], ["Ru", "3a", 0, 0, 0.7527], ["Au", "3a", 0, 0, 0.0875]], "relaxed_in": "r²SCAN", "starting_structure": "a calculated one from the Alexandria database"}, "values": {"sites": {"La1": {"Vzz_1e21_V_per_m2": -6.77, "asymmetry": 0.79, "isotope": "139La", "quadrupole_coupling_size_MHz": 33.7, "highest_NQR_line_MHz": 6.74}, "La2": {"Vzz_1e21_V_per_m2": -5.26, "asymmetry": 0.98, "isotope": "139La", "quadrupole_coupling_size_MHz": 26.2, "highest_NQR_line_MHz": 5.04}, "Co": {"Vzz_1e21_V_per_m2": -3.24, "asymmetry": 0.0, "isotope": "59Co", "quadrupole_coupling_size_MHz": 32.9, "highest_NQR_line_MHz": 7.05}, "Ru1": {"Vzz_1e21_V_per_m2": -5.53, "asymmetry": 0.0, "isotope": "101Ru", "quadrupole_coupling_size_MHz": 61.5, "highest_NQR_line_MHz": 18.5}, "Ru2": {"Vzz_1e21_V_per_m2": -3.66, "asymmetry": 0.0, "isotope": "101Ru", "quadrupole_coupling_size_MHz": 40.7, "highest_NQR_line_MHz": 12.2}, "Au": {"Vzz_1e21_V_per_m2": -21.8, "asymmetry": 0.0, "Vzz_axis": "along c (towards a neighbouring Ru)", "isotope": "197Au", "quadrupole_coupling_size_MHz": 289, "highest_NQR_line_MHz": 144}}}, "ground_state": {"method": "r²SCAN", "program": "dft", "energy_above_hull_meV_per_atom": 128, "magnetic_order": "none"}, "notes_on_the_results": {"notes": ["By Löwdin's projections in the DFT code, Au's d orbitals hold 9.58 electrons, and dxy + dx²−y² − (dxz + dyz)/2 − dz² is +0.01, with z along the axis of Vzz. These counts move charge from anions to cations, so they compare only between sites with like neighbours, and to about 0.03 electron. A positive imbalance makes Vzz more positive, but uneven p orbitals, which aren't counted, often outweigh it.", "The gradient at Au is less sure than the known error says. Those of linear gold(I) were 11 to 38% too small, and those of square-planar gold(III) up to 1.9 mm/s off, most of all where the measured one is near zero.", "At La1, La2, Co, Ru1 and Ru2, a coarser mesh of k-points may change the gradient by up to a quarter, or by 0.04 × 10²¹ V/m² where it is small.", "Where the asymmetry is near 1, Vzz's sign and axis say little."]}, "run_times": {"this_property": ["r²SCAN single point with electric field gradients (10 atoms, 12×12×12 k-mesh): 3.6 min on 16 vCPUs (Intel Xeon).", "r²SCAN single point with electric field gradients on a coarser k-mesh as a check (10 atoms, 9×9×9 k-mesh): 2.7 min on 4 vCPUs (Intel Xeon).", "r²SCAN single point (10 atoms, 7×7×7 k-mesh): 27 s on 16 vCPUs (AMD EPYC).", "Together these used 76 vCPU-minutes."]}}